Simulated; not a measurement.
{"formula": "MnAuZn", "space_group": "P-62m", "property": "Bader charges", "method": {"name": "r²SCAN, with Bader's analysis of the density", "program": "our DFT code", "known_error": "In our tests on over 100 crystals, our DFT code's and VASP's mean charges of an element differed by 0.01 e in the median, and by about 0.3 e at most, in perchlorates, where our DFT code's match a calculation with all the electrons."}, "notes": ["Sites are numbered by element in the order of the structure's list, and are given only where an element's atoms differ by 0.05 e or more.", "A Bader charge is not an oxidation state: in a salt it's usually smaller, and in an alloy it also counts how the atoms share the space.", "Our own script averages the atoms' charges, and gives any maximum of the density on a bond between two like atoms of a non-metal or metalloid to those atoms.", "Electrons between the atoms, as in an electride, count as an atom's unless the density has a maximum there.", "The values leave out spin–orbit coupling.", "The remaining notes are on the crystal's structure and ground state.", "r²SCAN can give a metal moments that are too large, or that the real one lacks, and can choose the wrong order.", "r²SCAN's large moments on Mn made several metals' volumes over 5% too large in our tests."], "structure": {"cell": {"a": 7.394, "c": 3.024}, "sites": [["Mn", "3f", 0.3744, 0, 0], ["Au", "1a", 0, 0, 0], ["Au", "2d", "1/3", "2/3", 0.5], ["Zn", "3g", 0.7047, 0, 0.5]], "relaxed_in": "r²SCAN", "starting_structure": "a calculated one from the Alexandria database"}, "values": {"mean_charges_e": {"Mn": 0.86, "Au": -1.11, "Zn": 0.25}, "charges_of_unlike_sites_e": {"Au1": -1.04, "Au2": -1.15}, "mean_basin_volumes_Å3": {"Mn": 12.3, "Au": 21.9, "Zn": 13.6}}, "ground_state": {"method": "r²SCAN", "program": "our DFT code", "energy_above_hull_meV_per_atom": 22, "magnetic_order": "ferromagnetic"}, "run_times": {"this_property": ["Our DFT code, r²SCAN single point with Bader charges (9 atoms, 784 k-points, spin-polarised): 3.2 min on 4 vCPUs (Intel Xeon)."]}}